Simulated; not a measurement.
{"title": "A matched pair for the selective deposition of Mo: MoO₂Cl₂, with HBpin as the inhibitor, on Mo(110) and on Si₃N₄", "precursor": "MoO₂Cl₂ [dichlorodioxomolybdenum]", "inhibitor": "HBpin [pinacolborane]", "series": ["Selective deposition: MoO₂Cl₂ [dichlorodioxomolybdenum], after each inhibitor, on two surfaces. The first is bare Mo(110), and the second is amorphous Si₃N₄ with 4.3 NH₂ and 4.3 NH per nm²"], "method": "Plane-wave PAW DFT, on periodic slabs. Learned potentials quenched any glass and proposed the poses and paths, and r²SCAN+rVV10 refined the lowest, so it gives the structures, bond lengths and charges. The other functionals' energies are single points on those structures, with hybrids only where the slab has a gap. A lower pose or path may exist, and only a few sorts of first reaction were searched. On a layer those were up to three sorts at what is left of the surface, and one attack on the inhibitor.", "known_errors": "Such calculations failed our test of whether they predict a measured selectivity. A kinetic rule, which we fixed beforehand, turned their energies into a call of growth on one surface, on the other, or with no selectivity. It was right for 22 of 50 published cases (44%), where always saying “no selectivity” is right for 25. Of the 25 selective cases it got 6 and had 3 backwards, and it called 9 of the other 25 selective. Where all the functionals agreed it was right for 19 of 38. On 24 further cases it got 11, as does that same guess. This tests the slabs, the energies and that rule together, and says nothing of any one energy's accuracy. The simpler comparisons of rates that are given here weren't tested themselves, and neither they nor the methods' agreement should be read as a forecast of whether or where a film grows. Each surface is one small, ideal patch, which is taken to stay as it is. A rate is that of the most reactive site that was found, however scarce, so a face with few such sites can seem as reactive as one with many. Steps, grain boundaries, dirt, later reactions, the precursor's decomposition in the gas and the growth of nuclei are left out, so a ratio of first steps' rates isn't a film's selectivity. This method's transition states missed our check against measurements: r²SCAN+rVV10 put 18 of 19, mostly of small molecules on silicon and metals, lower against the gas than experiments do, and was off by 0.38 eV on average (76% of their mean size, or 3.7 decades in a rate at 250 °C), and rev-vdW-DF2 by 0.30 eV (59%). A second check judged r²SCAN+rVV10's mean errors by pass marks that we fixed beforehand. Its measurements are mostly of small molecules, and its desorptions mostly of weakly bound ones, near 200 K. The 55 free-energy barriers to desorption from metals were 22% off, mostly too high, which passes, but is no better than guessing one value for all (rev-vdW-DF2 was 30% off, mostly too low, and misses). Without Au and Ag r²SCAN+rVV10's error is 32%, which would miss. The 31 on bare oxides and graphite were 18% off, which passes (rev-vdW-DF2 was 29% off, and misses). The 20 prefactors of desorption were 1.5 decades off, mostly too high, which only just passes, but is no better than guessing one value for all. The 16 free-energy barriers to a first reaction on metals were 26% off, mostly too low, which misses (rev-vdW-DF2 was 26% off, mostly too low, and misses). The 14 free-energy barriers to a layer's decomposition on metals were 51% off, mostly too high, which misses, and is no better than guessing one value for all (rev-vdW-DF2 was 50% off, and misses). The worst was four times too high, in a perfect layer that left its fragments no free site, and 3 more layers gave no value. The 10 chances that a precursor reacts at a collision were 4.2 decades off, too high in 8, which misses, and is no better than guessing one value for all (rev-vdW-DF2 was 4.0 decades off, too high in 8, and misses). About half of those references are our estimates from the dose that saturates a face, whereas the calculation is for its best site. The 12 chances that H₂ or CH₄ reacts at a collision with a metal were 1.6 decades off, too high in 12, which passes (rev-vdW-DF2 was 1.0 decades off, too high in 10, and passes). The 43 full layers' densities were 27% off, which misses. On metals the outcome was right for 42 of 43 molecules that react on heating, and 18 of 27 that leave whole, which misses. Another 5 of its slowest cases hadn't ended. No rate was checked for a precursor of Mo, Ru or Hf, on a native oxide, or for any precursor on a layer. The Si₃N₄ slab isn't in its lowest form. The values here count from the slab as it was prepared, unless they say otherwise.", "definitions": "Energies are electronic ones, in eV, with no zero-point term. A binding energy, a top and a reaction energy count from the surface and the molecule apart, and are negative where they lie lower. A reaction's top is its highest saddle, or what stands in for one, and its products may lie higher still. Its barrier is that top above the whole molecule's bound state, as it's given. No barrier was searched between that state and the gas or a path's start, so the desorption barrier is taken as the binding's size. A reaction's values are those of the site where its path was followed, and its product may lie lower at another. A table of the fastest reaction's rates takes each method's own fastest at each temperature. But on a layer each reaction's way in from the gas was followed too, and gives the top where it's the harder step. A star marks what is bound to the surface, and ·H a molecule or ligand that has taken up a hydrogen.", "rates": {"about": "Rates are by transition-state theory, from each named method's energies on r²SCAN+rVV10's structures, with a value for each temperature. The spread is the range of the methods' logarithms. rev-vdW-DF2 and optB88-vdW are close kin, so their agreement shows little. Gases are ideal, with their translation, rigid rotation, symmetry number and spin. Calculated vibrations are r²SCAN+rVV10's harmonic ones, of the whole molecule and of the surface's light atoms that it engages. A small imaginary one counts as real, and any under 50 cm⁻¹ is raised to that. Vibrations from the clean face are r²SCAN+rVV10's harmonic ones for the same sort of state without the inhibitor, so they leave out any entropy that crowding takes. Estimated vibrations come from a rule of ours, which turns a gas's rigid motions into soft vibrations and is fitted to calculated ones, so their prefactors are only typical ones. On 919 calculated states, most of them outside that fit, it misses the free energy's thermal part by 12% on average (about 13-fold in a rate at 280 °C), and by far more with bulky ligands, so it's shifted to match a like calculated state where there is one. Every site is taken to cover 0.2 nm², to match the calculated one, to ignore its neighbours and to trap each molecule that strikes it while it's empty. Desorption follows from that by detailed balance. “At once” marks a constant over kT/h, about 10¹³ s⁻¹, where this theory fails and no spread is given. A reaction's rate is how fast an unreacted site is converted for good, if that were its only reaction. A product can fall back until its by-product leaves, or until a further step uses it up, which is assumed to take a second. Only the time that a site spends unreacted is counted, so a rate can exceed that step's. A reaction with no barrier, whose product lies below the bound molecule, is taken straight from the gas, with no wait as that molecule, so its rate is an upper limit. An H atom that splits off an arriving molecule on a metal is assumed not to return. The rate includes the wait for a molecule, so it can't exceed the collisions, and methods that all reach that limit may still differ on the barrier. Tunnelling, other conformers and a weakly bound molecule's free gliding are left out, so the spread isn't the whole error. These are single steps on an ideal face, and not rates of growth.", "celsius": [250, 400, 550], "pressures_Pa": {"precursor": 10, "inhibitor": 100}}, "surfaces": {"Mo(110)": {"is": "bare Mo(110)", "work_function_eV": {"r²SCAN+rVV10": 4.74}}, "Si₃N₄": {"is": "amorphous Si₃N₄ with 4.3 NH₂ and 4.3 NH per nm²", "note": "This is one patch of 1.2 nm² of one glass, whose sites differ from each other and from other patches'. Its top has tetrahedra that share an edge, which may be unusually reactive.", "slab's_band_edges_from_the_vacuum_eV": {"r²SCAN+rVV10": {"highest_filled": -4.53, "lowest_empty": -0.76}, "HSE06-D3(BJ)": {"highest_filled": -5.15, "lowest_empty": -0.75}}}}, "precursor_on_the_clean_surfaces": {"Mo(110)": {"doubts": ["Some of these results are doubtful; see the notes after them."], "whole_molecule": {"held_by": "4 bonds between its Mo and the face's Mo, 4 bonds between its O and the face's Mo and 5 bonds between its Cl and the face's Mo", "shortest_distances_Å": {"its Mo to the face's Mo": 2.39, "its O to the face's Mo": 1.91, "its Cl to the face's Mo": 2.51}, "its_most_stretched_bond": "Mo–Cl, by 27%", "bader_charge_of_the_bound_molecule_e": -2.42, "binding_energy_eV": {"r²SCAN+rVV10": -5.06, "rev-vdW-DF2": -4.54, "optB88-vdW": -4.52, "spread": "0.54 eV (11%)"}, "vibrations": "calculated", "desorption": {"log10_prefactor_per_second_at_400_C": 17.6, "log10_rate_constant_per_second": {"r²SCAN+rVV10": [-30.1, -19.5, -12.7], "rev-vdW-DF2": [-25.1, -15.5, -9.5], "optB88-vdW": [-24.9, -15.4, -9.4], "spread": [5.2, 4.1, 3.3]}}}, "fastest_reaction_by_r²SCAN+rVV10_at_400_C": {"equation": "MoO₂Cl₂ → MoO₂Cl* + Cl*", "doubts": ["Some of these results are doubtful; see the notes after them."], "sort": "scission of its Mo–Cl bond", "bader_charge_of_the_gas's_atoms_at_its_end_e": -2.71, "reaction_energy_eV": {"r²SCAN+rVV10": -5.98, "rev-vdW-DF2": -5.35, "optB88-vdW": -5.3, "spread": "0.68 eV (11%)"}, "vibrations": "calculated", "notes_on_the_results": {"doubts": ["No barrier was found on the path to its product, so its rate is an upper limit.", "Its reaction energy is that of a lower form of the product, to which no way was calculated."]}}, "other_reactions": [{"equation": "MoO₂Cl₂ → MoOCl* + O* + Cl*, in which further bonds part too", "doubts": ["Some of these results are doubtful; see the notes after them."], "r²SCAN+rVV10": {"reaction_energy_eV": -6.15}, "notes_on_the_results": {"doubts": ["Another proposed path, which might be lower, came to nothing in DFT.", "One of its bonds parts where no saddle was located, so its saddle is that of another stage.", "Bonds other than its own changed too, and the energies include that."]}}], "notes_on_the_results": {"doubts": ["The bound molecule has a bond far longer than in the gas (Mo–Cl, by 27%), so it's only loosely called whole.", "The single point of the bound molecule has a force of 0.18 eV/Å, where the run that made its structure had 0.02. That run had no spin, and the single point has moments."]}}, "Si₃N₄": "It isn't given here."}, "inhibitor_on_the_clean_surfaces": {"Mo(110)": {"whole_molecule": {"held_by": "2 bonds between its B and the face's Mo, 1 bond between its H and the face's Mo and 2 bonds between its O and the face's Mo", "shortest_distances_Å": {"its B to the face's Mo": 2.29, "its H to the face's Mo": 1.82, "its O to the face's Mo": 2.27}, "its_most_stretched_bond": "B–H, by 16%", "bader_charge_of_the_bound_molecule_e": -0.71, "binding_energy_eV": {"r²SCAN+rVV10": -2.12, "rev-vdW-DF2": -1.8, "optB88-vdW": -1.79, "spread": "0.33 eV (16%)"}, "vibrations": "calculated", "desorption": {"log10_prefactor_per_second_at_400_C": 17.2, "log10_rate_constant_per_second": {"r²SCAN+rVV10": [-2.8, 1.7, 4.5], "rev-vdW-DF2": [0.2, 4.0, 6.4], "optB88-vdW": [0.3, 4.1, 6.5], "spread": [3.1, 2.4, 2.0]}}}, "fastest_reaction_by_r²SCAN+rVV10_at_400_C": {"equation": "HBpin → B(pin)* + H*", "doubts": ["Some of these results are doubtful; see the notes after them."], "sort": "scission of its B–H bond", "lengths_at_its_top_Å": {"B–H, parting": 1.71}, "bader_charge_of_the_gas's_atoms_at_its_end_e": -1.07, "reaction_energy_eV": {"r²SCAN+rVV10": -2.34, "rev-vdW-DF2": -2.0, "optB88-vdW": -1.98, "spread": "0.36 eV (15%)"}, "vibrations": "calculated", "log10_prefactor_per_second_at_400_C": 13.4, "notes_on_the_results": {"doubts": ["By r²SCAN+rVV10 at 400 °C its H could return within a second, so its rate holds only if that H is carried off."]}}, "other_reactions": [{"equation": "HBpin → C₆H₁₂BO₂* + H*, by C–H scission", "doubts": ["Some of these results are doubtful; see the notes after them."], "r²SCAN+rVV10": {"reaction_energy_eV": -2.65}, "notes_on_the_results": {"doubts": ["Its reaction energy is that of a lower form of the product, to which no way was calculated."]}}]}, "Si₃N₄": {"cell": "1.16 nm², 105 atoms before the gas, 1×1 k-points and 540 eV", "whole_molecule": {"held_by": "1 bond between its B and the face's N and 1 hydrogen bond between its O and the face's H", "shortest_distances_Å": {"its B to the face's N": 1.66, "its O to the face's H": 2.18}, "its_most_stretched_bond": "B–O, by 7%", "bader_charge_of_the_bound_molecule_e": -0.07, "binding_energy_eV": {"r²SCAN+rVV10": -0.94, "rev-vdW-DF2": -0.85, "optB88-vdW": -1.0, "HSE06-D3(BJ)": -1.01, "ωB97M-V": -0.99, "spread": "0.16 eV (17%)"}, "vibrations": "calculated", "desorption": {"log10_prefactor_per_second_at_400_C": 18.1, "log10_rate_constant_per_second": {"r²SCAN+rVV10": [10.3, 12.1, 13.2], "rev-vdW-DF2": [11.2, 12.8, "at once"], "optB88-vdW": [9.8, 11.6, 12.8], "HSE06-D3(BJ)": [9.6, 11.5, 12.7], "ωB97M-V": [9.9, 11.7, 12.9], "spread": [1.6, 1.3, null]}}}, "fastest_reaction_by_r²SCAN+rVV10_at_400_C": {"equation": "N–H* + HBpin → N–B(pin)* + H₂", "sort": "exchange of its H with the face's N–H", "lengths_at_its_top_Å": {"N–H, parting": 1.33, "B–H, parting": 1.41, "H–H, forming": 0.96, "B–N, forming": 1.49}, "reaction_energy_with_the_by_product_in_the_gas_eV": {"r²SCAN+rVV10": -1.13, "rev-vdW-DF2": -1.05, "optB88-vdW": -1.24, "HSE06-D3(BJ)": -1.15, "ωB97M-V": -1.16, "spread": "0.19 eV (17%)"}, "the_same_with_the_product_settled_to_a_lower_form_which_the_rates_do_not_use_eV": {"r²SCAN+rVV10": -1.23, "rev-vdW-DF2": -1.16, "optB88-vdW": -1.33, "HSE06-D3(BJ)": -1.24, "ωB97M-V": -1.26, "spread": "0.17 eV (14%)"}, "desorption_barrier_of_the_by_product_eV": {"r²SCAN+rVV10": 0.06, "rev-vdW-DF2": 0.07, "optB88-vdW": 0.09, "HSE06-D3(BJ)": 0.08, "ωB97M-V": 0.07, "spread": "0.03 eV"}, "vibrations": "calculated", "log10_prefactor_per_second_at_400_C": 12.4}}}, "inhibitor_layers": {"Mo(110)": {"form": "a layer of BC₆H₁₂O₂ from HBpin, held by B–Mo and O–Mo bonds (HBpin → BC₆H₁₂O₂* + ½ H₂)", "molecules_in_the_cell": 4, "molecules_per_nm2": 2.6, "height_Å": 6.0, "bonds_to_the_face": {"B–Mo": {"for_each_molecule": 2.0, "mean_Å": 2.46}, "O–Mo": {"for_each_molecule": 2.0, "mean_Å": 2.34}}, "share_of_the_face_hidden_from_above": 0.93, "widest_opening_from_above_Å": 1.2, "widest_opening_with_one_missing_Å": 5.3, "energy_of_adding_the_first_eV": {"r²SCAN+rVV10": -1.54, "rev-vdW-DF2": -1.33, "optB88-vdW": -1.34, "spread": "0.21 eV (14%)"}}, "Si₃N₄": {"form": "a layer of BC₆H₁₂O₂ from HBpin, held by B–N bonds, in place of some of the face's H (HBpin + H* → BC₆H₁₂O₂* + H₂)", "molecules_in_the_cell": 2, "molecules_per_nm2": 1.7, "height_Å": 5.5, "bonds_to_the_face": {"B–N": {"for_each_molecule": 1.0, "mean_Å": 1.41}}, "hydrogen_bonds": {"the face's N–H to its O": {"for_each_molecule": 0.5, "mean_Å": 2.26}}, "share_of_the_face_hidden_from_above": 0.62, "widest_opening_from_above_Å": 3.8, "widest_opening_with_one_missing_Å": 7.8, "face's_protons_left_in_the_cell": {"N–H": 13}, "energy_of_adding_the_first_eV": {"r²SCAN+rVV10": -1.25, "rev-vdW-DF2": -1.21, "optB88-vdW": -1.36, "HSE06-D3(BJ)": -1.27, "ωB97M-V": -1.27, "spread": "0.15 eV (12%)"}}}, "precursor_on_a_full_layer": {"Mo(110)": {"cell": "1.54 nm², with 172 atoms in the slab and its layer, 2×2 k-points and a cutoff of 540 eV", "doubts": ["Some of these results are doubtful; see the notes after them."], "whole_molecule": {"held_by": "the charge that it has traded with the surface, with no bond or hydrogen bond, going by distances", "shortest_distances_Å": {"its O to an inhibitor's H": 2.4}, "height_of_its_Mo_above_the_undisturbed_layer's_highest_heavy_atom_Å": 1.6, "bader_charge_of_the_bound_molecule_e": -0.62, "binding_energy_eV": {"r²SCAN+rVV10": -1.07, "rev-vdW-DF2": -0.92, "optB88-vdW": -1.12, "spread": "0.20 eV (19%)"}, "vibrations": "estimated", "desorption": {"log10_prefactor_per_second_at_400_C": 16.4, "log10_rate_constant_per_second": {"r²SCAN+rVV10": [7.5, 9.5, 10.8], "rev-vdW-DF2": [9.0, 10.7, 11.7], "optB88-vdW": [7.0, 9.1, 10.4], "spread": [2.0, 1.6, 1.3]}}}, "other_reactions": [{"doubts": ["Some of these results are doubtful; see the notes after them."], "r²SCAN+rVV10": {"reaction_energy_eV": -3.57}, "notes_on_the_results": {"doubts": ["Its top is a constrained structure, and no saddle.", "Its top is a structure with the whole precursor held where its way in between the inhibitors was hardest in the learned potential. That top, and so the barrier, are those of getting in between the inhibitors, and not of the change in bonds.", "Other bonds changed too, or an inhibitor was pushed up, and the energies include that."]}}, {"doubts": ["Some of these results are doubtful; see the notes after them."], "r²SCAN+rVV10": {"reaction_energy_eV": -4.21}, "notes_on_the_results": {"doubts": ["Its top is a constrained structure, and no saddle.", "Its top is a structure with the whole precursor held where its way in between the inhibitors was hardest in the learned potential. That top, and so the barrier, are those of getting in between the inhibitors, and not of the change in bonds.", "Other bonds changed too, or an inhibitor was pushed up, and the energies include that."]}}], "notes_on_the_results": {"doubts": ["The bound precursor is partly or wholly an ion, with no bond to the face or the layer. Such ions repel, so this binding holds only for about one to a cell, and doesn't show that they would fill the sites. No hybrid checked that transfer of charge, which semilocal functionals tend to overstate."]}}, "Si₃N₄": {"cell": "1.16 nm², with 145 atoms in the slab and its layer, 1×1 k-points and a cutoff of 540 eV", "doubts": ["Some of these results are doubtful; see the notes after them."], "whole_molecule": {"held_by": "bonding of its Mo to the face's N and hydrogen bonding of its Cl to the face's H", "shortest_distances_Å": {"its Cl to the face's H": 2.17, "its Mo to the face's N": 2.41}, "height_of_its_Mo_above_the_undisturbed_layer's_highest_heavy_atom_Å": -3.3, "bader_charge_of_the_bound_molecule_e": -0.17, "binding_energy_eV": {"r²SCAN+rVV10": -0.91, "rev-vdW-DF2": -0.62, "optB88-vdW": -0.88, "HSE06-D3(BJ)": -1.08, "spread": "0.46 eV (51%)"}, "vibrations": "estimated", "desorption": {"log10_prefactor_per_second_at_400_C": 18.3, "log10_rate_constant_per_second": {"r²SCAN+rVV10": [9.8, 11.7, 12.9], "rev-vdW-DF2": [12.5, "at once", "at once"], "optB88-vdW": [10.1, 11.9, 13.1], "HSE06-D3(BJ)": [8.1, 10.4, 11.8], "spread": [4.4, null, null]}}}, "fastest_reaction_by_r²SCAN+rVV10_at_400_C": {"equation": "N–H* + MoO₂Cl₂ → N–MoO₂Cl* + HCl", "doubts": ["Some of these results are doubtful; see the notes after them."], "sort": "exchange of its Cl with the face's N–H", "lengths_at_its_top_Å": {"N–H, parting": 1.71, "Mo–Cl, parting": 2.77, "Mo–N, forming": 2.1}, "reaction_energy_with_the_by_product_in_the_gas_eV": {"r²SCAN+rVV10": 0.19, "rev-vdW-DF2": 0.25, "optB88-vdW": 0.1, "HSE06-D3(BJ)": -0.05, "spread": "0.30 eV (158%)"}, "vibrations": "calculated and estimated", "log10_prefactor_per_second_at_400_C": 13.2, "notes_on_the_results": {"doubts": ["Its saddle wasn't followed down to the reactants and the products.", "In the learned potential its products didn't keep the equation's bonds while they lay together on the surface, so only their energy apart is given."]}}, "other_reactions": [{"equation": "N–[C₆H₁₂BO₂]* + MoO₂Cl₂ → N–MoOCl₂(O[C₆H₁₂BO₂])*, where the inhibitor's group is in square brackets", "r²SCAN+rVV10": {"reaction_energy_eV": -0.62}, "notes_on_the_results": {"doubts": ["At 400 °C its product mostly falls back."]}}], "notes_on_the_results": {"doubts": ["D3's coefficients for Mo switch near these structures, by a step of about 0.14 eV for each such atom, so HSE06-D3(BJ)'s values are less sure."]}}}, "precursor_on_a_layer_with_one_molecule_missing": {"Mo(110)": {"cell": "1.54 nm², with 151 atoms in the slab and its layer, 2×2 k-points and a cutoff of 540 eV", "not_searched": ["No further reaction was searched, since in the learned potential the precursor reacts freely with the face itself."], "whole_molecule": {"held_by": "bonding of its Mo to the face's Mo, bonding of its O to the face's Mo and bonding of its Cl to the face's Mo", "shortest_distances_Å": {"its O to the face's Mo": 2.06, "its Mo to the face's Mo": 2.32}, "height_of_its_Mo_above_the_undisturbed_layer's_highest_heavy_atom_Å": -3.4, "bader_charge_of_the_bound_molecule_e": -2.34, "binding_energy_eV": {"r²SCAN+rVV10": -5.68, "rev-vdW-DF2": -5.16, "optB88-vdW": -5.29, "spread": "0.52 eV (9%)"}, "vibrations": "estimated", "desorption": {"log10_prefactor_per_second_at_400_C": 18.2, "log10_rate_constant_per_second": {"r²SCAN+rVV10": [-35.5, -23.5, -15.9], "rev-vdW-DF2": [-30.5, -19.6, -12.8], "optB88-vdW": [-31.8, -20.6, -13.6], "spread": [5.0, 3.9, 3.1]}}}, "fastest_reaction_by_r²SCAN+rVV10_at_400_C": {"equation": "MoO₂Cl₂ → MoO₂Cl* + Cl*", "doubts": ["Some of these results are doubtful; see the notes after them."], "sort": "scission of its Mo–Cl bond", "reaction_energy_eV": {"r²SCAN+rVV10": -5.92, "rev-vdW-DF2": -5.42, "optB88-vdW": -5.52, "spread": "0.50 eV (8%)"}, "vibrations": "from the clean face and estimated", "notes_on_the_results": {"doubts": ["No barrier was found on the path to its product, so its rate is an upper limit.", "That nothing hinders its way from the gas is the learned potential's finding alone.", "Its product is a lower form that another search met, perhaps at another place, and no path to that form was searched."]}}, "other_reactions": [{"equation": "MoO₂Cl₂ → its products* (Mo–Cl parted)", "doubts": ["Some of these results are doubtful; see the notes after them."], "r²SCAN+rVV10": {"reaction_energy_eV": -5.92}, "notes_on_the_results": {"doubts": ["No barrier was found.", "That nothing hinders its way from the gas is the learned potential's finding alone."]}}]}, "Si₃N₄": {"cell": "1.16 nm², with 125 atoms in the slab and its layer, 1×1 k-points and a cutoff of 540 eV", "whole_molecule": {"held_by": "bonding of its Mo to the face's N and hydrogen bonding of its O to the face's H", "shortest_distances_Å": {"its O to the face's H": 2.12, "its Mo to the face's N": 2.25}, "height_of_its_Mo_above_the_undisturbed_layer's_highest_heavy_atom_Å": -3.0, "bader_charge_of_the_bound_molecule_e": -0.25, "binding_energy_eV": {"r²SCAN+rVV10": -1.47, "rev-vdW-DF2": -1.28, "optB88-vdW": -1.51, "HSE06-D3(BJ)": -1.7, "spread": "0.42 eV (29%)"}, "vibrations": "estimated", "desorption": {"log10_prefactor_per_second_at_400_C": 17.5, "log10_rate_constant_per_second": {"r²SCAN+rVV10": [3.0, 6.3, 8.3], "rev-vdW-DF2": [4.8, 7.7, 9.5], "optB88-vdW": [2.7, 6.0, 8.1], "HSE06-D3(BJ)": [0.8, 4.5, 6.9], "spread": [4.0, 3.2, 2.6]}}}, "fastest_reaction_by_r²SCAN+rVV10_at_400_C": {"equation": "N–H* + MoO₂Cl₂ → N–MoO₂Cl* + HCl", "sort": "exchange of its Cl with the face's N–H", "lengths_at_its_top_Å": {"N–H, parting": 1.51, "Mo–Cl, parting": 3.46, "Mo–N, forming": 1.97}, "reaction_energy_with_the_by_product_in_the_gas_eV": {"r²SCAN+rVV10": -0.04, "rev-vdW-DF2": -0.01, "optB88-vdW": -0.13, "HSE06-D3(BJ)": -0.3, "spread": "0.29 eV"}, "desorption_barrier_of_the_by_product_eV": {"r²SCAN+rVV10": 0.47, "rev-vdW-DF2": 0.45, "optB88-vdW": 0.52, "HSE06-D3(BJ)": 0.49, "spread": "0.07 eV (15%)"}, "vibrations": "calculated and estimated", "log10_prefactor_per_second_at_400_C": 13.2}, "other_reactions": [{"equation": "N–[C₆H₁₂BO₂]* + MoO₂Cl₂ → N–MoOCl₂(O[C₆H₁₂BO₂])*, where the inhibitor's group is in square brackets", "r²SCAN+rVV10": {"reaction_energy_eV": -1.15}}]}}, "comparison": {"about": "These are calculated steps on ideal slabs, and no forecast of whether or where a film grows, even where the methods agree. A rule that we built on such steps called 22 of 50 published cases of selective deposition rightly (44%), where always saying “no selectivity” gets 25. What follows comes from the same states as the rates above. The precursor's uptake is how often an empty site gains it for at least a second. Where the bound molecule stays that long, every collision is assumed to count, less any that a calculated saddle before that state turns back. Otherwise it's the collisions times the chance of its likeliest reaction that leaves its central atom there. It has a range where a product can fall back or carry that atom off, or where the whole molecule, if it ignored its neighbours, would fill most sites but leaves within a second, as the further step that uses that state up takes a second or no time. Where r²SCAN+rVV10 has a by-product leave within that second, its calculated exit is the further step, and gives no range. By our own criterion the inhibitor stays where a lone molecule takes the layer's form within 100 s at 100 Pa, and then can't return to the gas within a second. A form that loses an H to a metal, or an acidic one to a bare metallic nitride's N or a metal's adsorbed O (whose hop to the metal is assumed), stays instead unless it's over 0.2 eV uphill in free energy, with that H adsorbed or gone as H₂ at 0.1 Pa, and always where we lack the H's energy. The layer is then taken to be complete, unless heat removes one of its molecules, or takes one over the top of a scission on a metal (other than a β hydrogen's), within a second, which may only thin it, and the precursor then has no rate. Nor has it where a form that wouldn't last crosses such a top, or loses one of two fragments other than H, sooner than it returns to the gas. Otherwise, where no form stays the surface is taken to be clean, though a few molecules may still break there, and where only another form does, whose layer wasn't calculated, the precursor has no rate. A layer is full by our own cut-off on what a further molecule gains, and a missing molecule's site is as it was before the inhibitor came. Further bonds, cross-links and reactions of a molecule's leftover ligands are left out, and only a few sorts of loss were searched. A form that has given off a by-product is assumed not to return, though on a hydroxylated oxide it might, by taking a neighbouring OH's proton.", "the_inhibitor's_fate": {"Mo(110)": {"note": "These leave out its decomposition, which has no calculated rate.", "r²SCAN+rVV10": ["stays unless it decomposes", "stays unless it decomposes", "stays unless it decomposes"], "rev-vdW-DF2": ["stays unless it decomposes", "stays unless it decomposes", "stays unless it decomposes"], "optB88-vdW": ["stays unless it decomposes", "stays unless it decomposes", "stays unless it decomposes"]}, "Si₃N₄": {"note": "These leave out its decomposition, which has no calculated rate.", "r²SCAN+rVV10": ["stays", "stays", "stays"], "rev-vdW-DF2": ["stays", "stays", "stays"], "optB88-vdW": ["stays", "stays", "stays"], "HSE06-D3(BJ)": ["stays", "stays", "stays"], "ωB97M-V": ["reacts too slowly to stay", "reacts too slowly to stay", "reacts too slowly to stay"]}}, "at_400_C": {"the inhibitor": "By r²SCAN+rVV10, on Mo(110) the inhibitor stays unless it decomposes, and on Si₃N₄ it stays. On Mo(110) no rate is given for the layer's loss by heat or H₂. On Si₃N₄ one more molecule would still lower the free energy, by about 0.8 eV, so a real layer may be denser, and may block better. On Si₃N₄ no rate is given for the layer's loss by heat or H₂. By ωB97M-V, on Si₃N₄ it reacts too slowly to stay. The film's own surface is like Mo(110), so in this model further doses of the inhibitor would fare on the film as they do there."}}, "run_times": {"about": "Measured hours of all the calculations that this pair draws on, most of which other records share. A card is a GPU.", "programs": ["dft", "dft", "PET-MAD-S 1.6.0", "dft-python", "simple-dftd3 1.7"], "r²SCAN+rVV10": {"core_hours": 1020.67}, "rev-vdW-DF2": {"core_hours": 132.54}, "optB88-vdW": {"core_hours": 140.94}, "HSE06-D3(BJ)": {"core_hours": 27.47, "card_hours": 0.02}, "ωB97M-V": {"core_hours": 37.31, "card_hours": 0.03}, "searches, and other runs": {"core_hours": 332.78, "card_hours": 0.17}}}